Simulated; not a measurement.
{"formula": "Sr3CaCl4F4", "space_group": "P4mm", "property": "spin–orbit splittings at the band edges", "method": {"name": "r²SCAN with spin–orbit coupling", "program": "dft", "known_error": "In our tests on 11 semiconductors with no atom heavier than tellurium, r²SCAN's split-off energies were typically 5% under the measured ones (in Carrier and Wei, arXiv:cond-mat/0403409), while its gaps are usually too narrow, and its spin splittings have had only one test against measurement (Sakano et al., arXiv:1205.3005)."}, "notes": ["The bands, and so the gap, were made self-consistent with spin–orbit coupling, with no atom moved.", "The remaining notes are on the crystal's structure and ground state.", "The gap of a halide in r²SCAN is typically 25 to 35% too narrow, by our tests."], "caution": "Some of these results are doubtful; see the notes after them.", "values": {"r²SCAN_gap_without_the_coupling_eV": 6.3, "r²SCAN_gap_with_the_coupling_eV": 6.26, "valence_top_at": "Γ", "conduction_bottom_at": "Γ", "valence_spin_splitting_meV": 0, "valence_spin_splitting_coefficient_α_eV_Å": "under 0.05", "conduction_spin_splitting_meV": 0, "conduction_spin_splitting_coefficient_α_eV_Å": "under 0.05"}, "structure": {"cell": {"a": 4.067, "c": 13.874}, "sites": [["Sr", "1a", 0, 0, 0], ["Sr", "1a", 0, 0, 0.4886], ["Sr", "1b", 0.5, 0.5, 0.6936], ["Ca", "1b", 0.5, 0.5, 0.1924], ["Cl", "1a", 0, 0, 0.2687], ["Cl", "1a", 0, 0, 0.7741], ["Cl", "1b", 0.5, 0.5, 0.4097], ["Cl", "1b", 0.5, 0.5, 0.9222], ["F", "2c", 0.5, 0, 0.1024], ["F", "2c", 0.5, 0, 0.592]], "relaxed_in": "r²SCAN", "starting_structure": "a calculated one from the Materials Project"}, "ground_state": {"method": "r²SCAN", "program": "dft", "energy_above_hull_meV_per_atom": 8, "magnetic_order": "none"}, "notes_on_the_results": {"notes": ["Without the coupling, the valence edge at Γ has three levels within 116 meV. With it, the second pair of levels there lies 58 meV lower than the first, and the third 182 meV lower. The closest fit to one threefold level has a split-off energy of 112 meV. That doesn't count as a value, since without the coupling another level lies only 187 meV beyond them, and may be among those pairs.", "Without the coupling, the conduction edge isn't a threefold level that lies clear of the other bands, so it gets no split-off energy.", "Spins at the valence edge: the band's two branches lie within 1 meV of each other. Near Γ they have no splitting that is linear in k, or one with a coefficient under 0.05 eV Å.", "Spins at the conduction edge: the band's two branches lie within 1 meV of each other. Near Γ they have no splitting that is linear in k, or one with a coefficient under 0.05 eV Å."]}, "run_times": {"this_property": ["r²SCAN+SOC single point with band energies (12 atoms, 36 k-points, with a search for the band edges over many further k-points): 55 s on 16 vCPUs (Intel Xeon)."]}}